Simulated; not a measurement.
{"formula": "NaCe2TaO6", "space_group": "P2_1/c", "property": "refractive index and optical absorption", "method": {"name": "r²SCAN+U by independent particles, moved to HSE06's gap, without excitons, local fields, phonons or spin–orbit coupling", "program": "dft", "known_error": "We have no test on magnets, and in our tests on 54 other crystals with direct gaps over 1.2 eV, it missed the refractive index measured below the gap by 3% on average."}, "notes": ["Spin–orbit coupling, which is left out, splits a partly filled f shell, and may change the gap and this spectrum markedly.", "The onsets share the error of HSE06's gap. We have no test on such magnets, and in our tests on 44 magnetic insulators of 3d metals HSE06 missed the measured gap by 0.7 eV on average.", "The remaining notes are on the crystal's structure and ground state.", "In our tests on UO₂, CeO₂ and CeF₃, the gap in r²SCAN+U was about 1 to 3 eV too narrow (against the measured gaps in Chen and Kaltsoyannis, J. Phys. Chem. C 126, 11426, 2022; Lukens et al., Chemical Science, 2023; and Itoh et al., Journal of Luminescence, 2009).", "r²SCAN+U can choose the wrong magnetic order, or give one to a crystal that really has none."], "caution": "Some of these results are doubtful; see the notes after them.", "values": {"refractive_index_at_long_wavelengths": 1.96, "electronic_permittivity": 3.83, "refractive_index_at_589_nm": 1.99, "refractive_index_at_589_nm_by_polarisation": {"at 17° from c": 1.96, "along b": 2.0, "at 17° from a": 2.01}, "birefringence_at_long_wavelengths": 0.046, "birefringence_at_589_nm": 0.048, "abbe_number": 44, "onset_of_direct_absorption_at_1_per_μm_eV": 3.85, "onset_above_band_gap_eV": 0.32, "onset_of_direct_absorption_at_10_per_μm_eV": 6.69, "direct_absorption_at_589_nm_per_μm": 0, "efficiency_of_an_ideal_solar_cell_0.5_μm_thick_by_direct_absorption_percent": 0.4}, "structure": {"cell": {"a": 5.651, "b": 5.957, "c": 9.83, "beta": 124.1}, "sites": [["Na", "2a", 0, 0, 0], ["Ce", "4e", 0.2277, 0.0572, 0.7443], ["Ta", "2d", 0.5, 0, 0.5], ["O", "4e", 0.1591, 0.1732, 0.448], ["O", "4e", 0.2614, 0.7213, 0.427], ["O", "4e", 0.3947, 0.0568, 0.2727]], "relaxed_in": "r²SCAN+U (U = 1 eV on Ce)", "starting_structure": "a calculated one from the Open Quantum Materials Database"}, "ground_state": {"method": "r²SCAN+U", "program": "dft", "energy_above_hull_meV_per_atom": 13, "magnetic_order": "ferromagnetic", "kind_of_order_is_decided_in_this_method": false}, "notes_on_the_results": {"notes": ["Every transition is moved up by 2.01 eV, which makes the least direct gap 3.53 eV, as in HSE06. That is also its band gap.", "The transition across r²SCAN+U's least direct gap, at Γ, is forbidden or nearly so: its Kane energy 2|p|²/m is under 0.01 eV. No transition at that point up to 3.0 eV higher has a mean Kane energy of 1 eV.", "Direct absorption that is under 1 per μm, but can still matter in a thick piece, begins at the least direct gap of 3.53 eV.", "Some polarisation reaches 1 per μm at 3.74 eV, and at 4.05 eV all of them do, a spread of 0.31 eV. The first polarisation lies at 16° from a and the last at 59° from c, 81° apart. In between, the strongest absorption falls back to 1.5 per μm, at 3.98 eV.", "Up to 11 eV, the mean ε₂, smoothed by 0.1 eV, has peaks of 0.16 at 4.1 eV and 5.8 at 7.9 eV.", "The shift exceeds the gap that it corrects, so the strength of the absorption near the edge is uncertain. Where that absorption is strong, the index is uncertain too, even at long wavelengths. In a magnet one shift for all transitions is crude, and those within an ion's own shell, which colour many such crystals, are missing. r²SCAN+U misplaces the f levels of Ce, so the transitions from or to them are unreliable.", "The remaining notes are on the crystal's structure and ground state.", "The magnetic order is undecided, since the lowest states are too close to rank with confidence.", "The gap depends on the order: in r²SCAN+U and on the same k-points, another state, with opposed spins and no net moment, has a gap that is 0.14 eV wider."]}, "run_times": {"this_property": ["HSE06 single point with band energies (20 atoms, 36 k-points, bands at 8 k-points, spin-polarised): 20 min on 16 vCPUs (Intel Xeon).", "r²SCAN+U single point with independent-particle optics, 2 runs (20 atoms, 150 k-points, spin-polarised): 2.4 min (1 k-point for the optics, 87 empty bands) and 15 min (118 empty bands, k·p interpolation between the k-points) on 16 vCPUs (Intel Xeon).", "Together these used 10 vCPU-hours."]}}